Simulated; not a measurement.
{"formula": "Gd2O2Se", "space_group": "P-3m1", "property": "infrared spectrum", "method": {"name": "r²SCAN, from the harmonic vibrations at Γ and the Born charges, with those charges from Berry phases, and with the electronic permittivity in HSE06", "program": "dft", "known_error": "In our tests of r²SCAN on 200 measured infrared and Raman lines of 41 crystals, half of the frequencies were within 1.6% and nine in ten within 7%, soft ones worst, but no intensity was compared with a measurement; none of those tests was on a magnet."}, "notes": ["By symmetry, the optical modes are 2A1g + 2Eg, seen in Raman spectra alone; and 2A2u + 2Eu, seen in infrared spectra alone.", "Only a few kinds of bond are examined in naming a mode's motion, so it may also stretch others.", "The magnetic order has less symmetry than the atoms, and the modes are averaged over its domains, so any splitting that it causes is left out.", "The lines are at their harmonic, transverse frequencies. Stability away from Γ wasn't calculated. Intensities are areas, averaged over directions and for a mole of the formula as it's written. A relative one has the largest as 100, and is null where symmetry forbids the line. Brackets give the direction of the field that is absorbed. Only the main shares of the kinetic energy are given.", "The remaining notes are on the crystal's structure and ground state.", "The gap in r²SCAN is typically 20 to 30% too narrow, by our tests.", "r²SCAN can choose the wrong magnetic order, or give one to a crystal that really has none."], "caution": "Some of these results are doubtful; see the notes after them.", "structure": {"cell": {"a": 3.891, "c": 6.878}, "sites": [["Gd", "2d", "1/3", "2/3", 0.2898], ["O", "2d", "1/3", "2/3", 0.6251], ["Se", "1a", 0, 0, 0]], "relaxed_in": "r²SCAN", "starting_structure": "a measured one from the Crystallography Open Database"}, "values": {"infrared_active_lines": 4, "strongest_line_cm-1": 331, "its_intensity_km_per_mol": 2048, "total_intensity_km_per_mol": 3656, "highest_polar_longitudinal_frequency_cm-1": 551, "lines": [{"frequency_cm-1": 103, "symmetry": "Eg", "relative_intensity": null, "raman_active": true, "kinetic_energy": "Gd 98%"}, {"frequency_cm-1": 134, "symmetry": "Eu (⊥ c)", "relative_intensity": 11, "raman_active": false, "kinetic_energy": "Se 81%, Gd 19%"}, {"frequency_cm-1": 170, "symmetry": "A2u (∥ c)", "relative_intensity": 15, "raman_active": false, "kinetic_energy": "Se 77%, Gd 22%"}, {"frequency_cm-1": 191, "symmetry": "A1g", "relative_intensity": null, "raman_active": true, "kinetic_energy": "Gd 99%"}, {"frequency_cm-1": 331, "symmetry": "Eu (⊥ c)", "relative_intensity": 100, "raman_active": false, "kinetic_energy": "O 92%", "motion": "stretches Gd–O"}, {"frequency_cm-1": 399, "symmetry": "Eg", "relative_intensity": null, "raman_active": true, "kinetic_energy": "O 98%", "motion": "stretches Gd–O"}, {"frequency_cm-1": 411, "symmetry": "A2u (∥ c)", "relative_intensity": 52, "raman_active": false, "kinetic_energy": "O 91%", "motion": "stretches Gd–O"}, {"frequency_cm-1": 440, "symmetry": "A1g", "relative_intensity": null, "raman_active": true, "kinetic_energy": "O 99%", "motion": "stretches Gd–O"}]}, "ground_state": {"method": "r²SCAN", "program": "dft", "energy_above_hull_meV_per_atom": 0, "magnetic_order": "antiferromagnetic"}, "notes_on_the_results": {"notes": ["Those differ slightly, which adds to the error of any difference between the runs, and can by itself fail a check.", "The field's k-mesh was a little too coarse. So HSE06's response is corrected by half of the change that PBEsol shows from that mesh to a converged one, since HSE06's electronic permittivity changed by about that share in our tests. Uncorrected, the mean electronic permittivity is 4.97. In our tests HSE06's electronic permittivity was 5% below the measured one in MnO, and 7 to 25% below PBEsol+U's in four oxides.", "The Born charges, as means over directions and each element's atoms, are 3.92 for Gd, −2.82 for O and −2.20 for Se.", "The remaining notes are on the crystal's structure and ground state.", "Learned potentials relaxed some other structures of this formula and put them higher, and DFT didn't calculate them, so one may still be lower."]}, "run_times": {"this_property": ["r²SCAN finite-difference Γ-point phonons with their ground state (10 atoms, 80 k-points, spin-polarised): 1.8 min on 16 vCPUs (AMD EPYC).", "r²SCAN single point with Berry-phase polarisation, 11 runs (10 atoms, 320 k-points, spin-polarised): 13 to 61 s each on 16 vCPUs, summing to 6.7 min.", "HSE06 single point (10 atoms, 24 k-points, spin-polarised): 16 s on 16 vCPUs (AMD EPYC).", "HSE06 DFPT permittivity and Born charges with their ground state (10 atoms, 24 k-points, spin-polarised): 18 min on 16 vCPUs (AMD EPYC).", "PBEsol single point, 2 runs (10 atoms, spin-polarised): 9 s (48 k-points) and 26 s (240 k-points) on 4 vCPUs.", "PBEsol single point with band energies (10 atoms, 240 k-points, bands at 104 k-points, spin-polarised): 15 s on 16 vCPUs (AMD EPYC).", "PBEsol single point with band energies (10 atoms, 240 k-points, bands at 10 k-points, spin-polarised): 41 s on 4 vCPUs (Intel Xeon).", "PBEsol DFPT permittivity and Born charges with their ground state (10 atoms, 24 k-points, spin-polarised): 67 s on 16 vCPUs (Intel Xeon).", "PBEsol DFPT permittivity and Born charges with their ground state (10 atoms, 80 k-points, further k-points of its own for the field's response, spin-polarised): 42 s on 16 vCPUs (AMD EPYC).", "Together these used 7.9 vCPU-hours."]}}